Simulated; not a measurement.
{"formula": "La5Si2", "space_group": "C2/c", "property": "Bader charges", "method": {"name": "r²SCAN, with Bader's analysis of the density", "program": "our DFT code", "known_error": "In our tests on over 100 crystals, our DFT code's and VASP's mean charges of an element differed by 0.01 e in the median, and by about 0.3 e at most, in perchlorates, where our DFT code's match a calculation with all the electrons."}, "notes": ["Sites are numbered by element in the order of the structure's list, and are given only where an element's atoms differ by 0.05 e or more.", "A Bader charge is not an oxidation state: in a salt it's usually smaller, and in an alloy it also counts how the atoms share the space.", "Our own script averages the atoms' charges, and gives any maximum of the density on a bond between two like atoms of a non-metal or metalloid to those atoms.", "Electrons between the atoms, as in an electride, count as an atom's unless the density has a maximum there."], "caution": "The crystal's structure or ground state is in some doubt; see the notes after the results.", "structure": {"cell": {"a": 16.497, "b": 6.665, "c": 8.256, "beta": 97.51}, "sites": [["La", "4e", 0, 0.1115, 0.25], ["La", "8f", 0.0911, 0.3771, 0.93], ["La", "8f", 0.2236, 0.0924, 0.318], ["Si", "8f", 0.1043, 0.1913, 0.5872]], "relaxed_in": "r²SCAN", "starting_structure": "a calculated one from the Alexandria database"}, "values": {"mean_charges_e": {"La": 0.8, "Si": -2.01}, "charges_of_unlike_sites_e": {"La1": 0.97, "La2": 0.89, "La3": 0.63}, "mean_basin_volumes_Å3": {"La": 31.3, "Si": 34.3}}, "ground_state": {"method": "r²SCAN", "program": "our DFT code", "energy_above_hull_meV_per_atom": 16, "magnetic_order": "ferromagnetic", "kind_of_order_is_decided_in_this_method": false}, "notes_on_the_results": {"notes": ["The remaining notes are on the crystal's structure and ground state.", "The magnetic order is undecided, since a rougher run with opposed spins, which are slight within the atomic spheres, ended near or below parallel spins and wasn't followed up. DFT often gives a metal weak moments that the real one lacks, so this one's may not be real."]}, "run_times": {"this_property": ["Our DFT code, r²SCAN single point with Bader charges (14 atoms, 240 k-points, spin-polarised): 85 s on 16 vCPUs (AMD EPYC)."]}}